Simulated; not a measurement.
{"formula": "YGaAl", "space_group": "Pnma", "property": "orbital make-up of the electronic states", "method": {"name": "r²SCAN, with Löwdin's projections of the states", "program": "our DFT code", "known_error": "In our tests on 61 crystals, our DFT code and VASP agreed within 0.05 eV on a centre and 1 point on a share nine times in ten, but another choice of orbitals often changes a share by 10 to 60% of itself, and typically moves a centre by 0.1 eV, or by 0.3 for an early metal's d and 0.7 for a metal's p."}, "notes": ["Our DFT code projects the states on free atoms' orbitals, made orthogonal by Löwdin's method, and our own script averages over energy, so counts and shares are approximate.", "A shell's centre is the mean energy of the middle 80% of its filled states, over all its element's atoms, and its marks are the means around their 10% and 90% points. Its count includes its share of the bonds, so a formally empty shell has one too.", "Energies are from the Fermi level, and states are counted down to −17 eV. A shell may have gaps between its marks, so its centre is a mean and needn't be a level. Weight in a distant band can pull a mark far out, and the centre too.", "Densities of states are of both spins, and are converged to about 5%, except beside narrow peaks and in dips. Those at the Fermi level are averaged over about 0.1 eV, so beside a steep edge they take in its tail.", "The rest of the states lies in shells that aren't named, such as most elements' outer s, or in no orbital, as between the atoms. Most metals' empty p shells aren't projected on, so their neighbours' counts and shares take in part of that weight.", "The d shell of Y is wide enough to take in part of the neighbours' states, so its weight in the filled states and at the Fermi level can be too high."], "caution": "The crystal's structure or ground state is in some doubt; see the notes after the results.", "values": {"filled_shells": {"Y 4d": {"electrons_per_atom": 2.2, "centre_eV": -2.0, "lower_mark_eV": -6.2, "upper_mark_eV": -0.2}, "Ga 4s": {"electrons_per_atom": 1.0, "centre_eV": -6.86, "lower_mark_eV": -9.0, "upper_mark_eV": -2.8}, "Ga 4p": {"electrons_per_atom": 2.4, "centre_eV": -2.8, "lower_mark_eV": -6.1, "upper_mark_eV": -0.9}, "Al 3p": {"electrons_per_atom": 2.1, "centre_eV": -3.25, "lower_mark_eV": -7.7, "upper_mark_eV": -0.8}}, "states_at_the_fermi_level_per_eV_per_atom": 0.56, "mean_states_per_eV_per_atom_in_ranges_from_the_fermi_level": {"−1.5 to 0 eV": 0.49, "−0.3 to 0 eV": 0.51, "0 to 0.3 eV": 0.52, "0 to 1.5 eV": 0.42}, "shares_at_the_fermi_level_percent": {"Y 4d": 63, "Al 3p": 18, "Ga 4p": 11, "Ga 4s": 1, "the rest": 6}, "states_at_the_fermi_level_per_eV_per_atom_of_its_element": {"Y 4d": 1.05, "Ga 4s": 0.019, "Ga 4p": 0.19, "Al 3p": 0.31}}, "structure": {"cell": {"a": 7.03, "b": 4.231, "c": 8.26}, "sites": [["Y", "4c", 0.0098, 0.25, 0.1855], ["Ga", "4c", 0.2849, 0.25, 0.8982], ["Al", "4c", 0.1693, 0.25, 0.5737]], "relaxed_in": "r²SCAN", "starting_structure": "a calculated one from the Alexandria database"}, "ground_state": {"method": "r²SCAN", "program": "our DFT code", "energy_above_hull_meV_per_atom": 28, "magnetic_order": "none"}, "notes_on_the_results": {"notes": ["Within 1.5 eV of the Fermi level the density of states, per eV and atom and averaged over about 0.1 eV, is highest (0.64) at +1.40 eV. Within 1.5 eV of the Fermi level it is lowest (0.19) at +0.80 eV.", "The remaining notes are on the crystal's structure and ground state.", "Another structure of this formula, one built by analogy with a form of TmGaAl, in space group P-6m2, lies 8 meV per atom below the crystal."]}, "run_times": {"this_property": ["Our DFT code, r²SCAN single point with density of states (12 atoms, 225 k-points, 1,280-point k-mesh for the density of states): 15 s on 16 vCPUs (AMD EPYC)."]}}